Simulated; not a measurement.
{"formula": "La4Ni3O10", "space_group": "I4/mmm", "property": "vacancy", "of": {"defect": "Ni vacancy", "charge": 0}, "method": {"name": "r²SCAN+U (U = 2.4 eV on Ni) supercell, relaxed in a fixed cell", "program": "dft"}, "notes": ["An element's sites are numbered in the order in which the structure lists them.", "The remaining notes are on the crystal's structure and ground state.", "A measured crystal that otherwise matches it is reported with a distortion to a lower symmetry, which the calculated one lacks.", "A real form can lie above another if it is made at high pressure or temperature. DFT can also misrank two forms, as r²SCAN puts rutile above anatase, and hcp Co above bcc.", "r²SCAN+U can choose the wrong magnetic order, or give one to a crystal that really has none."], "caution": "The crystal's structure or ground state is in some doubt; see the notes after the results.", "values": {"formation_energy_with_its_atom_put_in_its_element_eV": null, "element_as": null, "change_of_net_moment_muB": null}, "structure": {"cell": {"a": 3.846, "c": 27.94}, "sites": [["La", "4e", 0, 0, 0.3017], ["La", "4e", 0, 0, 0.433], ["Ni", "2a", 0, 0, 0], ["Ni", "4e", 0, 0, 0.1397], ["O", "4c", 0, 0.5, 0], ["O", "4e", 0, 0, 0.0682], ["O", "4e", 0, 0, 0.2165], ["O", "8g", 0, 0.5, 0.1392]], "relaxed_in": "r²SCAN+U (U = 2.4 eV on Ni)", "starting_structure": "a calculated one from the Materials Project"}, "ground_state": {"method": "r²SCAN+U", "program": "dft", "energy_above_hull_meV_per_atom": 12, "magnetic_order": "ferromagnetic", "kind_of_order_is_decided_in_this_method": false}, "notes_on_the_results": {"notes": ["Its energy isn't settled. The crystal itself has a lower form, into which the defect lets it relax. With the atom put back, the supercell of 85 atoms relaxes to 3 meV per atom under the crystal, or 0.22 eV in all. There O has moved furthest, by 0.33 Å, and to within 0.1 Å the space group is P1. In a metal, so small a gain may come from the sampling of k-points. In a supercell of 85 atoms that repeats every 8.6 Å, the calculation gave 2.87 eV for the vacancy on Ni2, against Ni's fitted energy. The vacancy is set against the supercell relaxed without it, which lies 0.22 eV under the undistorted crystal. The cell's net moment changed by −4.00 μB. A lone vacancy's energy in this crystal may be very different, so nothing here counts as a value. A learned potential (PET-OMat) finds the crystal itself ready to distort, as DFT does, so DFT started from the undistorted crystal. Other minima weren't looked for, and one may be lower.", "The remaining notes are on the crystal's structure and ground state.", "The crystal lies 12 meV per atom above another structure of this formula, a measured one (COD 1521522) in space group Cmce.", "The magnetic order is undecided, since the lowest states are too close to rank with confidence.", "The Ni ions lie on a symmetry axis and, by a rough count from the net moment, may have their d level partly filled, and no run started from a Jahn–Teller distortion that alternates from ion to ion. So r²SCAN+U could have missed a gap that needs such a distortion, or an order of the orbitals or charges.", "The crystal comes out as a metal with its U, which suits insulators: a U favours moments, and an order of charges or orbitals that would open a gap can be missed."]}, "run_times": {"this_property": ["The learned potential PET-OMat, relaxations of a supercell with a vacancy (84 atoms, 2 defect positions): 89 s on 16 vCPUs (AMD EPYC).", "r²SCAN+U relaxation in a fixed cell, 3 runs (18 k-points, spin-polarised): from 4.4 min (84 atoms, 11 steps) to 6.7 min (85 atoms, 6 steps) on 16 vCPUs (AMD EPYC), summing to 18 min.", "r²SCAN+U single point (17 atoms, 800 k-points, spin-polarised): 2.3 min on 16 vCPUs (AMD EPYC).", "r²SCAN+U single point (17 atoms, 90 k-points, spin-polarised): 47 s on 4 vCPUs (Intel Xeon).", "r²SCAN+U single point, 2 runs (160 k-points, spin-polarised): 22 min (84 atoms) and 33 min (85 atoms) on 32 vCPUs (Intel Xeon).", "Together these used 35 vCPU-hours.", "Its runs, timed or not, include those on the perfect crystal, but not any shared ones behind its element's energy."]}}